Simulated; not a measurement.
{"material": "amorphous Al₅₆Sr₂₇Si₁₇ oxide", "family": "amorphous high-κ oxides", "design": {"base": "Al", "second": "Si", "second_percent": 17, "third": "Sr", "third_percent": 27, "fourth": null, "fourth_percent": 0, "nitrogen": 0}, "nominal_atomic_percent": {"Al": 22.86, "O": 59.18, "Si": 6.94, "Sr": 11.02}, "method": "One cell of this glass, which learned potentials quenched from the melt and DFT then relaxed. One cell's values scatter about the glass's. Springs kept the hot anions from pairing. So fast a quench leaves more disorder than a real glass has, and the composition may really crystallise or unmix. VASP then calculated the cells in r²SCAN+rVV10 at one k-point, without spin. A cell counts as relaxed if no force is over 0.15 eV/Å. A learned potential proposes how the ions follow a strain or a field, and directions in which it slides are pinned. That can leave one cell's modulus a fifth too high. The moduli are Voigt's averages, an upper bound. Neighbours are counted within 1.32 times the cation's usual distance to its three nearest anions, and their means are over the cations. The mean bond length averages each kind of bond's median. The formation energy is from the elements' crystals and molecules, whose runs had their own cutoff and k-meshes, with no correction. The electrons' responses are plain r²SCAN's. The spectrum is of independent electrons on a finer mesh, with the empty bands raised by HSE06's shift. Tauc's line is fitted where α is 30,000 to 200,000 per cm, and no gap is given where it ends well below the cells' lowest transitions. The index is at 633 nm, from ε∞ in a finite field, with that spectrum's dispersion.", "check_against_measurements": {"summary": "Against measurements on dense films and bulk glasses of oxides and oxynitrides, this method's mean error, and its root-mean-square error in a change, were: density 1% low and 5% (45 cases); Young's modulus 18% low and 21% (29 cases); index 1% high and 3% (34 cases); dielectric constant κ 3% low and 37% (76 cases); Tauc gap 13% low and 23% (31 cases, and 1 with no value). Over amorphous materials of all sorts, they were 1% high and 2% for 50 bond lengths, and 1% high and 13% for 53 coordination numbers. No formation energy or thermal conductivity was compared.", "properties": {"density": {"bar": "met", "least_change_taken_as_resolved": "12%"}, "Young's modulus": {"bar": "missed, with an error in a change of 21% (23% among films), against a bar of 11% and 64% for predicting no change", "least_change_taken_as_resolved": "26%"}, "refractive index": {"bar": "missed, with an error in a change of 4.1% among films, against a bar of 3.5% and 19% for predicting no change", "least_change_taken_as_resolved": "7%"}, "dielectric constant κ": {"bar": "missed, with an error in a change of 37% (45% among films), against a bar of 15% and 90% for predicting no change", "least_change_taken_as_resolved": "57%"}, "Tauc gap": {"bar": "missed, with an error in a change of 23%, against a bar of 9% and 39% for predicting no change", "least_change_taken_as_resolved": "26%"}, "mean bond length": {"bar": "missed, with an error in a change of 2.7% among films, against a bar of 2% and 22% for predicting no change", "least_change_taken_as_resolved": "4%"}, "mean coordination number": {"bar": "missed, with an error in a change of 13% (15% among films), against a bar of 10% and 69% for predicting no change", "least_change_taken_as_resolved": "17%"}}}, "atoms_in_the_cell": {"Al": 22, "O": 58, "Si": 7, "Sr": 11}, "density_g_per_cm3": 3.363, "youngs_modulus_gpa": 93.526, "mean_coordination": 4.975, "mean_bond_length_angstrom": 2.089, "formation_energy_ev_per_atom": -3.254, "static_dielectric_constant": 7.811, "refractive_index": 1.643, "tauc_gap_ev": 5.837, "bulk_modulus_gpa": 66.304, "shear_modulus_gpa": 36.97, "electronic_dielectric_constant": 2.656, "hse06_gap_between_levels_at_gamma_ev": 5.058, "failures": [], "structure_from_the_learned_potential": {"cubic_cell_side_angstrom": 10.988, "positions_angstrom": {"Al": [[7.568, 8.108, 1.965], [0.834, 1.026, 4.324], [5.975, 6.725, 4.307], [9.478, 7.665, 0.418], [1.799, 7.239, 3.301], [2.166, 4.738, 9.993], [5.551, 3.576, 3.717], [1.13, 1.958, 9.457], [3.777, 0.594, 4.434], [0.374, 9.567, 2.332], [7.922, 2.642, 4.367], [6.838, 7.088, 9.96], [3.935, 2.248, 10.477], [10.018, 2.377, 0.722], [8.951, 0.174, 2.843], [3.276, 2.697, 2.494], [10.288, 7.783, 8.514], [2.714, 7.576, 8.183], [1.766, 0.895, 1.258], [3.604, 9.504, 1.96], [5.393, 2.151, 6.458], [7.862, 7.473, 6.972]], "O": [[4.963, 7.997, 5.034], [0.646, 5.978, 2.88], [5.455, 8.03, 9.522], [2.986, 7.81, 2.126], [8.874, 1.29, 1.505], [0.531, 1.51, 0.133], [7.439, 6.512, 8.375], [10.702, 0.003, 3.115], [6.321, 5.637, 10.755], [2.53, 6.885, 4.823], [2.206, 0.124, 5.041], [7.491, 9.212, 7.285], [2.755, 6.245, 9.367], [1.784, 1.581, 2.859], [0.786, 2.703, 4.986], [4.408, 10.535, 3.148], [4.172, 3.237, 7.021], [6.348, 1.631, 7.834], [6.23, 7.27, 2.659], [10.728, 3.672, 1.795], [7.173, 3.286, 2.928], [7.407, 6.981, 5.332], [9.634, 7.422, 6.904], [0.494, 0.944, 8.166], [3.366, 1.605, 1.026], [9.949, 2.689, 6.927], [6.437, 2.944, 5.282], [7.432, 10.84, 9.53], [8.077, 0.915, 4.175], [7.759, 8.1, 0.137], [10.615, 8.853, 0.955], [1.469, 5.342, 0.518], [1.007, 3.686, 9.223], [1.919, 10.139, 1.541], [3.773, 6.499, 7.027], [9.275, 3.722, 4.658], [0.976, 7.936, 8.184], [10.117, 6.802, 10.002], [9.176, 3.319, 10.534], [9.518, 9.264, 9.015], [4.562, 9.636, 0.494], [0.619, 8.476, 3.662], [7.947, 9.685, 2.671], [4.971, 10.609, 8.983], [8.938, 6.907, 1.979], [2.96, 8.765, 6.665], [4.061, 2.348, 4.079], [3.697, 3.955, 10.345], [0.094, 4.969, 6.106], [3.081, 8.957, 9.342], [2.782, 1.44, 9.469], [10.714, 0.404, 5.694], [2.367, 4.189, 2.63], [8.929, 0.379, 7.527], [5.633, 1.724, 10.36], [5.108, 5.217, 4.187], [4.867, 3.423, 2.028], [4.862, 0.539, 5.831]], "Si": [[0.982, 4.69, 1.937], [4.567, 9.294, 9.897], [10.289, 1.088, 7.08], [10.567, 3.543, 5.634], [3.633, 7.567, 5.803], [8.339, 10.124, 8.369], [6.144, 0.77, 9.141]], "Sr": [[0.626, 9.125, 5.968], [9.758, 4.581, 8.681], [1.541, 7.818, 10.869], [3.002, 0.11, 7.51], [6.279, 1.203, 1.648], [2.707, 4.371, 5.483], [8.018, 4.666, 1.165], [6.603, 9.992, 5.014], [9.695, 6.304, 4.424], [5.085, 4.979, 8.505], [4.447, 5.688, 1.343]]}}, "structure_relaxed_by_dft": {"cubic_cell_side_angstrom": 10.981, "positions_angstrom": {"Al": [[7.555, 8.096, 1.962], [0.851, 1.026, 4.317], [5.961, 6.737, 4.291], [9.468, 7.654, 0.417], [1.798, 7.226, 3.299], [2.138, 4.743, 9.988], [5.55, 3.568, 3.715], [1.118, 1.946, 9.451], [3.797, 0.589, 4.438], [0.38, 9.557, 2.329], [7.921, 2.642, 4.372], [6.835, 7.081, 9.948], [3.928, 2.253, 10.476], [10.01, 2.364, 0.721], [8.952, 0.171, 2.847], [3.277, 2.684, 2.492], [10.277, 7.779, 8.511], [2.715, 7.583, 8.177], [1.771, 0.887, 1.256], [3.62, 9.495, 1.96], [5.395, 2.159, 6.461], [7.844, 7.465, 6.969]], "O": [[4.958, 8.014, 5.027], [0.644, 5.962, 2.896], [5.46, 8.031, 9.507], [2.987, 7.805, 2.124], [8.862, 1.287, 1.512], [0.532, 1.495, 0.136], [7.436, 6.486, 8.367], [10.707, 0.003, 3.11], [6.307, 5.632, 10.743], [2.538, 6.871, 4.816], [2.223, 0.122, 5.035], [7.454, 9.193, 7.318], [2.754, 6.242, 9.358], [1.793, 1.578, 2.856], [0.785, 2.702, 4.972], [4.43, 10.536, 3.142], [4.147, 3.212, 7.027], [6.369, 1.679, 7.841], [6.203, 7.269, 2.638], [10.718, 3.661, 1.785], [7.167, 3.271, 2.932], [7.395, 7.005, 5.316], [9.615, 7.445, 6.897], [0.479, 0.931, 8.165], [3.373, 1.593, 1.027], [9.942, 2.679, 6.914], [6.435, 2.951, 5.286], [7.452, 10.873, 9.536], [8.082, 0.913, 4.184], [7.748, 8.101, 0.133], [10.614, 8.831, 0.961], [1.439, 5.357, 0.509], [0.995, 3.674, 9.214], [1.93, 10.127, 1.547], [3.786, 6.511, 7.027], [9.265, 3.736, 4.659], [0.974, 7.932, 8.195], [10.095, 6.788, 9.991], [9.167, 3.295, 10.516], [9.511, 9.257, 9.026], [4.575, 9.647, 0.49], [0.618, 8.465, 3.66], [7.957, 9.666, 2.681], [4.992, 10.623, 8.972], [8.918, 6.891, 1.971], [2.938, 8.765, 6.656], [4.068, 2.344, 4.082], [3.668, 3.96, 10.36], [0.103, 4.974, 6.114], [3.09, 8.971, 9.324], [2.776, 1.44, 9.469], [10.721, 0.402, 5.676], [2.374, 4.181, 2.598], [8.915, 0.348, 7.484], [5.628, 1.745, 10.362], [5.111, 5.217, 4.183], [4.872, 3.408, 2.024], [4.883, 0.543, 5.838]], "Si": [[0.974, 4.688, 1.932], [4.579, 9.304, 9.881], [10.277, 1.076, 7.064], [10.565, 3.549, 5.629], [3.63, 7.573, 5.797], [8.33, 10.114, 8.376], [6.158, 0.801, 9.142]], "Sr": [[0.608, 9.112, 5.962], [9.719, 4.565, 8.665], [1.549, 7.83, 10.854], [3.008, 0.122, 7.506], [6.265, 1.167, 1.654], [2.708, 4.368, 5.476], [7.991, 4.629, 1.15], [6.631, 9.994, 5.038], [9.686, 6.306, 4.409], [5.045, 4.979, 8.524], [4.44, 5.666, 1.338]]}}, "run_times": ["melt and quench on the learned potential PET-MAD-S 1.6 (with VASP's single points, to correct its pressure), 6 runs (98 to 103 atoms): 4,747 to 7,604 s each on 4 vCPUs (AMD EPYC).", "r²SCAN+rVV10 relaxation in VASP, 6 runs (98 to 103 atoms): 386 to 1,007 s each on 16 vCPUs (AMD EPYC).", "r²SCAN response to a field in VASP, 4 runs (98 to 103 atoms): 1,317 to 1,961 s each on 16 vCPUs (AMD EPYC).", "r²SCAN+rVV10 force constants in VASP, 4 runs (98 to 103 atoms): 681 to 857 s each on 16 vCPUs (AMD EPYC).", "r²SCAN+rVV10 elastic constants in VASP, 5 runs (98 to 103 atoms): 716 to 1,153 s each on 16 vCPUs (AMD EPYC, Intel Xeon).", "HSE06 levels in VASP, 4 runs (98 to 103 atoms): 138 to 1,740 s each on 16 vCPUs (AMD EPYC).", "r²SCAN optical spectrum in VASP, 4 runs (98 to 103 atoms): 747 to 924 s each on 16 vCPUs (AMD EPYC)."]}